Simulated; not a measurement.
{"formula": "La4NiAl", "space_group": "P2_1/m", "property": "electric field gradients and quadrupole couplings", "method": {"name": "r²SCAN", "program": "our DFT code", "known_error": "In our tests on 74 crystals, none a known magnet or with a U, 83 quadrupole couplings lay typically 10% from the measured ones, but small ones can be far off, and in four salts with nearly degenerate d orbitals Fe's Mössbauer splittings were mostly 1.6 to 3 times too large."}, "notes": ["The gradients are for atoms at rest. Vzz is the tensor's principal value of largest size. A coupling is the size of eQVzz/h, for the isotope's tabulated quadrupole moment Q (Stone, IAEA, INDC(NDS)-0833, 2021). A site's number counts its element's sites in the structure's order.", "The gradient at Ni is less sure than the known error says. In our repeats of gradients over 0.3 × 10²¹ V/m² that passed our other checks, our DFT code's and VASP's sizes differed by over a quarter at 17 of 48 sites of Ni and 12 of 44 of Ir, against 4% of all others.", "At La1, La2, La3 and Ni, a coarser mesh of k-points may change the gradient by up to a quarter, or by 0.04 × 10²¹ V/m² where it is small.", "The gradients are those of the magnetic state, whose order, uneven filling of the orbitals or slight distortion can give a site a gradient or an asymmetry that the structure's symmetry forbids. Where it makes a site's atoms differ, the largest is given. An NQR line leaves out the hyperfine field of that order, which would split it."], "caution": "The crystal's structure or ground state is in some doubt; see the notes after the results.", "structure": {"cell": {"a": 5.739, "b": 7.179, "c": 8.65, "beta": 102.47}, "sites": [["La", "2e", 0.1135, 0.25, 0.0361], ["La", "2e", 0.7863, 0.25, 0.6068], ["La", "4f", 0.3608, 0.5095, 0.7598], ["Ni", "2e", 0.6423, 0.25, 0.9514], ["Al", "2e", 0.2229, 0.25, 0.4144]], "relaxed_in": "r²SCAN", "starting_structure": "a calculated one from the Alexandria database"}, "values": {"sites": {"La1": {"Vzz_1e21_V_per_m2": -2.57, "asymmetry": 0.52, "isotope": "139La", "quadrupole_coupling_size_MHz": 12.8, "highest_NQR_line_MHz": 2.67}, "La2": {"Vzz_1e21_V_per_m2": 7.03, "asymmetry": 0.51, "isotope": "139La", "quadrupole_coupling_size_MHz": 35.0, "highest_NQR_line_MHz": 7.3}, "La3": {"Vzz_1e21_V_per_m2": -9.0, "asymmetry": 0.79, "isotope": "139La", "quadrupole_coupling_size_MHz": 44.8, "highest_NQR_line_MHz": 8.97}, "Ni": {"Vzz_1e21_V_per_m2": 5.6, "asymmetry": 0.18, "isotope": "61Ni", "quadrupole_coupling_size_MHz": 21.9, "highest_NQR_line_MHz": 11.0}, "Al": {"Vzz_1e21_V_per_m2": -0.54, "asymmetry": 0.14, "Vzz_axis": "at 32° to its shortest bond (to La)", "isotope": "27Al", "quadrupole_coupling_size_MHz": 1.9, "highest_NQR_line_MHz": 0.569}}}, "ground_state": {"method": "r²SCAN", "program": "our DFT code", "energy_above_hull_meV_per_atom": 58, "magnetic_order": "ferromagnetic", "kind_of_order_is_decided_in_this_method": false}, "notes_on_the_results": {"notes": ["By Löwdin's projections, Al's p orbital along the axis of Vzz holds 0.75 electrons, and the two across it 0.77 each on average. These counts move charge from anions to cations, so they compare only between sites with like neighbours, and to about 0.03 electron. In our tests an imbalance of under 0.2 electron followed the gradient poorly.", "The remaining notes are on the crystal's structure and ground state.", "The magnetic order is undecided, since a rougher run with opposed spins, which are slight within the atomic spheres, ended near or below parallel spins and wasn't followed up. DFT often gives a metal weak moments that the real one lacks, so this one's may not be real."]}, "run_times": {"this_property": ["Our DFT code, r²SCAN single point with electric field gradients, 2 runs (12 atoms, spin-polarised): 72 s (270 k-points) and 2.5 min (528 k-points) on 16 vCPUs (AMD EPYC).", "Our DFT code, r²SCAN single point (12 atoms, 270 k-points, spin-polarised): 94 s on 16 vCPUs (AMD EPYC).", "Together these used 84 vCPU-minutes."]}}